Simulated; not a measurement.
{"formula": "K4Nb2S11", "space_group": "Pca2_1", "property": "relaxed structure and ground state", "method": {"name": "B3LYP", "program": "dft", "in_general": "The crystal is relaxed with density functional theory in a plane-wave PAW code, using B3LYP, a hybrid functional that was fitted to molecules, with a fifth of exact exchange, with spin. DFT starts from a learned potential's guess (PET-MAD or PET-OMat) where that lies near the starting structure, and from the starting structure too where the guess goes far. A few collinear magnetic orders are tried wherever a moment survives, and the relaxation keeps the starting symmetry unless such an order lowers it. All this is at 0 K, for perfectly ordered crystals, without zero-point energy, spin–orbit coupling, a Hubbard U or long-range dispersion forces. Here r²SCAN relaxes each crystal first and searches its magnetic orders. B3LYP then relaxes it again on a coarser k-mesh, and its energy is corrected to the usual mesh by the change that r²SCAN shows between the two. In HSE06, where we tested it, that leaves an error of about 2 meV per atom in an insulator, and up to 20 in a metal. Where both functionals give a crystal no moments and a gap of over 0.15 eV, and r²SCAN shows that the coarser mesh displaces its structure, that is corrected in the same way."}, "structure": {"cell": {"a": 13.726, "b": 7.625, "c": 18.808}, "sites": [["K", "4a", 0.038, 0.2305, 0], ["K", "4a", 0.0972, 0.1907, 0.2903], ["K", "4a", 0.2183, 0.7855, 0.1436], ["K", "4a", 0.2236, 0.686, 0.8898], ["Nb", "4a", 0.0498, 0.2617, 0.7375], ["Nb", "4a", 0.1149, 0.1923, 0.5543], ["S", "4a", 0.0154, 0.4687, 0.6378], ["S", "4a", 0.0103, 0.0356, 0.6442], ["S", "4a", 0.0435, 0.7592, 0.9948], ["S", "4a", 0.0709, 0.3839, 0.4495], ["S", "4a", 0.0931, 0.7427, 0.2948], ["S", "4a", 0.0898, 0.5766, 0.7238], ["S", "4a", 0.1437, 0.0202, 0.7932], ["S", "4a", 0.1632, 0.2616, 0.8439], ["S", "4a", 0.1773, 0.9595, 0.4979], ["S", "4a", 0.243, 0.3875, 0.0718], ["S", "4a", 0.2315, 0.2188, 0.6571]], "relaxed_in": "B3LYP", "starting_structure": "a measured one from the Crystallography Open Database", "before_relaxation": {"space_group": "Pca2_1", "cell": {"a": 13.107, "b": 7.471, "c": 17.966}, "sites": [["K", "4a", 0.0452, 0.2098, 0], ["K", "4a", 0.0868, 0.179, 0.2975], ["K", "4a", 0.2196, 0.805, 0.1467], ["K", "4a", 0.2297, 0.6535, 0.8939], ["Nb", "4a", 0.0589, 0.259, 0.7413], ["Nb", "4a", 0.1165, 0.2082, 0.5527], ["S", "4a", 0.0139, 0.4718, 0.6401], ["S", "4a", 0.019, 0.0261, 0.6455], ["S", "4a", 0.0513, 0.7569, 0.9962], ["S", "4a", 0.0571, 0.4064, 0.4484], ["S", "4a", 0.084, 0.744, 0.3036], ["S", "4a", 0.0963, 0.5806, 0.7279], ["S", "4a", 0.1587, 0.0143, 0.7973], ["S", "4a", 0.179, 0.2597, 0.8488], ["S", "4a", 0.1853, 0.9848, 0.4884], ["S", "4a", 0.2408, 0.4174, 0.0695], ["S", "4a", 0.2427, 0.2385, 0.656]]}}, "values": {"volume_Å3_per_atom": 28.95, "density_g_per_cm3": 2.34, "formation_energy_eV_per_atom": -1.077, "band_gap_eV": 2.74, "least_direct_gap_eV": 2.74, "magnetic_order": "none"}, "measured": ["Measured at 293 K: a = 13.107 Å, b = 7.471 Å and c = 17.966 Å (European Journal of Solid State and Inorganic Chemistry 33, 527, 1996; COD 4030817). The relaxed volume is 11.9% larger. In the measured cell, the relaxed fractional coordinates put every atom within 0.30 Å of its measured place."], "notes_on_the_results": {"notes": ["Relaxed K₄Nb₂S₁₁: space group Pca2_1, 68 atoms in the primitive cell, 28.95 Å³ per atom, 2.34 g/cm³", "Neighbours: K1 has 7 S at 3.29 to 3.60 Å [1 more S at 4.03 Å]. K2 has 8 S at 3.36 to 3.79 Å [2 more S at 4.17 to 4.21 Å]. K3 has 9 S at 3.34 to 3.84 Å [1 more S at 4.19 Å]. K4 has 7 S at 3.12 to 3.81 Å [2 more S at 4.12 to 4.23 Å]. Nb1 and Nb2 have 7 S (6 at 2.24 to 2.54 and 1 at 2.94 to 2.96 Å) [distorted NbS₇ pentagonal bipyramid]. S1 and S11 have 1 S at 2.08 to 2.09 Å, 2 Nb (1 at 2.50 to 2.52 and 1 at 2.94 to 2.96 Å) and 2 K at 3.38 to 3.75 Å. S2 has 2 Nb at 2.52 Å (91° apart) and 3 K (1 at 3.42, 1 at 3.45 and 1 at 3.56 Å). S3, S4, S6 and S8 have 1 S at 2.08 to 2.09 Å, 1 Nb at 2.47 to 2.54 Å (S–S–Nb 64 to 67°) and 3 K at 3.21 to 3.81 Å. S5 and S9 have 1 Nb at 2.24 Å and 3 K at 3.12 to 3.42 Å. S7 has 1 S at 2.09 Å, 1 Nb at 2.48 Å (S–S–Nb 67°) and 4 K at 3.32 to 3.84 Å. S10 has 1 S at 2.09 Å, 1 Nb at 2.48 Å (S–S–Nb 66°) and 2 K at 3.34 Å. The shortest Nb–Nb distance is 3.60 Å and K–Nb 3.98 Å.", "Formation energy: −1.077 eV per atom, from bcc K (space group Im-3m), bcc Nb (space group Im-3m) and orthorhombic S₈ (space group Fddd).", "Magnetism: no moments.", "r²SCAN had relaxed the crystal to 26.47 Å³ per atom.", "Band gap (B3LYP): 2.74 eV, direct, at a point near k = (0.22, 0.5, 0). The valence bands are as high at the zone-boundary point k = (0, 0.5, 0), to within 0.01 eV. On this structure r²SCAN's gap is 1.68 eV, and direct. Here k is in the reciprocal axes of the conventional cell."]}, "run_times": {"this_calculation": ["The learned potential PET-MAD, first guess at the structure, which DFT may not use (68 atoms): 13 s on 4 vCPUs (Intel Xeon).", "r²SCAN single point, 3 runs (68 atoms): from 51 s (30 k-points) to 1.8 min (6 k-points, spin-polarised) on 16 vCPUs, summing to 3.8 min.", "r²SCAN single point (68 atoms, 4 k-points): 32 s on 4 vCPUs (AMD EPYC).", "r²SCAN relaxation (68 atoms, 6 k-points, 8 steps): 77 s on 16 vCPUs (Intel Xeon).", "B3LYP relaxation (68 atoms, 4 k-points, 8 steps): 4.8 min on 32 vCPUs (AMD EPYC).", "r²SCAN single point with band energies, 3 runs (68 atoms, 6 k-points): from 44 s (bands at 15 k-points) to 2.0 min (bands at 32 k-points) on 16 vCPUs, summing to 4.5 min.", "B3LYP single point with band energies (68 atoms, 4 k-points, bands at 2 k-points): 3.3 min on 32 vCPUs (AMD EPYC).", "Together these used 6.9 vCPU-hours."]}}